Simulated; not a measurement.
{"formula": "Pt5Sn", "space_group": "Cmmm", "property": "relaxed structure and formation energy", "method": {"name": "r²SCAN", "program": "our DFT code", "known_error": "On alloys and other crystals with few anions or none in our tests, it missed measured formation enthalpies by 0.05 eV per atom and volumes by 1.5% on average. Its competing phases and elements may have used any of our builds. Put on one zero, their energies agreed within 0.13 meV per atom in nine of ten, but about one magnetic run in fifty ended in another state."}, "notes": ["A learned potential took the relaxation's first steps, and DFT finished it. No distortion of lower symmetry was looked for, except any that an order of spins or orbitals brings, so the crystal may be unstable against one.", "The values with spin–orbit coupling rest on a further run, with no atom moved. All the others leave it out. In our tests on six compounds, our DFT code and VASP differed by 0.01 eV per atom on average in the coupling's effect on the formation energy.", "The hull is built from a list of measured and predicted phases of these elements, in the same method. Most of those were relaxed by a learned potential and then loosely by DFT, which in a few left the potential's cell as it was.", "In our tests the cohesive energies of 22 transition metals missed by 0.4 eV per atom on average, and a compound carries its elements' errors in proportion.", "The states at the Fermi level are averaged over about 0.1 eV.", "A label such as Pt1 counts that element's sites, in the structure's order.", "The formation energy is relative to fcc Pt and grey Sn.", "Our list of phases has no other structure of this formula, so none was compared.", "r²SCAN puts grey tin, the reference for Sn, about 0.1 eV per atom too far below white tin, the metal (against the real difference in Mehl et al., arXiv:2010.07168). So a metal's formation energy can be about 0.1 eV too high for each Sn atom, as our fit to measured intermetallics also finds, with a wide scatter. That changes its energy above the hull only where elemental Sn is a competing phase."], "structure": {"cell": {"a": 4.021, "b": 11.932, "c": 3.989}, "sites": [["Pt", "2a", 0, 0, 0], ["Pt", "4i", 0, 0.3315, 0], ["Pt", "4j", 0, 0.1644, 0.5], ["Sn", "2c", 0.5, 0, 0.5]], "relaxed_in": "r²SCAN", "before_relaxation": {"source": "a calculated one from the Alexandria database", "space_group": "Cmmm", "cell": {"a": 4.094, "b": 11.892, "c": 4.032}, "sites": [["Pt", "2a", 0, 0, 0], ["Pt", "4i", 0, 0.3313, 0], ["Pt", "4j", 0, 0.1642, 0.5], ["Sn", "2c", 0.5, 0, 0.5]]}}, "values": {"formation_energy_eV_per_atom": -0.234, "energy_above_hull_meV_per_atom": 27, "cohesive_energy_eV_per_atom": 5.51, "band_gap_eV": 0.0, "states_at_fermi_level_per_eV_per_atom": 0.82, "unenhanced_sommerfeld_coefficient_mJ_per_K2_per_mol_of_atoms": 1.93, "density_g_per_cm3": 18.99, "volume_Å3_per_atom": 15.95, "magnetic_order": "none", "formation_energy_with_spin_orbit_eV_per_atom": -0.208, "band_gap_with_spin_orbit_eV": 0.0, "states_at_fermi_level_with_spin_orbit_per_eV_per_atom": 0.7, "dimensions_of_bonding": 3, "is_polar": false, "nearest_neighbours_Å": {"Pt–Pt": 2.8, "Pt–Sn": 2.81}, "neighbours": {"Pt1": "8 Pt (4 at 2.80 and 4 at 2.84 Å) and 4 Sn at 2.83 Å [cuboctahedron]", "Pt2": "10 Pt at 2.80 to 2.84 Å and 2 Sn at 2.83 Å [cuboctahedron]", "Pt3": "10 Pt at 2.80 to 2.87 Å and 2 Sn at 2.81 Å [cuboctahedron]", "Sn": "12 Pt (4 at 2.81 and 8 at 2.83 Å) [cuboctahedron]"}, "shortest_distances_of_other_pairs_Å": {"Sn–Sn": 3.99}, "lowest_mixture_of_other_formulas": [{"formula": "Pt3Sn", "space_group": "Pm-3m", "share_of_atoms": 0.667, "formation_energy_eV_per_atom": -0.393, "structure_is_from": "the Materials Project"}, {"formula": "Pt", "share_of_atoms": 0.333}], "energy_above_that_mixture_meV_per_atom": 27}, "notes_on_the_results": {"notes": ["The relaxed crystal is itself among the listed phases, one from Alexandria.", "No lower state came from starting with parallel or opposed spins."]}, "run_times": {"relaxation_and_ground_state": ["The learned potential PET-MAD, first guess at the structure, which DFT may not use (6 atoms): 12 s on 4 vCPUs (AMD EPYC).", "Our DFT code, r²SCAN single point, 11 runs (6 atoms): from 10 s (324 k-points, light settings) to 29 s (324 k-points, spin-polarised, light settings) on 4 vCPUs (Intel Xeon), summing to 3.6 min.", "Our DFT code, r²SCAN relaxation (6 atoms, 400 k-points, 5 steps): 24 s on 4 vCPUs (Intel Xeon).", "Our DFT code, r²SCAN relaxation (6 atoms, 972 k-points, 4 steps): 8 s on 16 vCPUs (Intel Xeon).", "Our DFT code, r²SCAN single point with band energies (6 atoms, 480 k-points, bands at 358 k-points): 6 s on 16 vCPUs (Intel Xeon).", "Our DFT code, r²SCAN single point with density of states (6 atoms, 192 k-points, 1,536-point k-mesh for the density of states): 16 s on 4 vCPUs (Intel Xeon).", "Our DFT code, r²SCAN+SOC single point with density of states (6 atoms, 192 k-points, 1,536-point k-mesh for the density of states): 16 s on 16 vCPUs (Intel Xeon).", "Together these used 26 vCPU-minutes."]}}